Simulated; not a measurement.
{"formula": "CsBi3Se5", "space_group": "Pnma", "property": "the band gap as a Kohn–Sham gap plus an explicit derivative discontinuity", "method": {"name": "the GLLB-SC potential, starting from the crystal as relaxed in r²SCAN+rVV10", "program": "GPAW 26.7.0", "run_in": "GLLB-SC", "in_general": "Kuisma and colleagues' potential (2010) models exact exchange, and jumps when an electron is added. It runs self-consistently on the ground state's structure, in any antiferromagnetic order, without spin–orbit coupling. Against measured gaps (Tran and Blaha's list, 2017), at measured cells, ours err by 0.35 eV without bias for 29 common s–p semiconductors. They average 0.8 eV too high for 19 wide-gap insulators, and 0.9 too low for four copper(I) compounds. GPAW gives the levels and the discontinuity, and our own scripts find the band edges. Any check in JDFTx uses pseudopotentials from an atomic solver of our own, since it can't read GPAW's files."}, "structure": {"cell": {"a": 22.584, "b": 4.148, "c": 12.421}, "sites": [["Cs", "4c", 0.2124, 0.25, 0.0108], ["Bi", "4c", 0.0252, 0.25, 0.1369], ["Bi", "4c", 0.1237, 0.25, 0.6968], ["Bi", "4c", 0.4254, 0.25, 0.9078], ["Se", "4c", 0.0623, 0.25, 0.9151], ["Se", "4c", 0.1558, 0.25, 0.4733], ["Se", "4c", 0.3004, 0.25, 0.2541], ["Se", "4c", 0.387, 0.25, 0.695], ["Se", "4c", 0.4805, 0.25, 0.1392]], "relaxed_in": "r²SCAN+rVV10", "starting_structure": "a measured one from the Crystallography Open Database"}, "values": {"band_gap_in_GLLB-SC_in_eV": 1.87, "excess_of_the_least_direct_gap_over_the_band_gap_in_GLLB-SC_in_eV": 0.13}, "notes_on_the_results": {"notes": ["Band gap in GLLB-SC, by GPAW, on the structure that r²SCAN+rVV10 gave: 1.87 eV, indirect, from a point near k = (0, 0.16, 0.24) to the zone-boundary point k = (0, 0, 0.5). At their nearest, the two edges' k-points lie 0.27 Å⁻¹ apart. The least direct gap is 2.00 eV, at the zone-boundary point k = (0.5, 0, 0.5). Here k is in the reciprocal axes of the conventional cell.", "The Kohn–Sham levels lie 1.30 eV apart, and the derivative discontinuity raises the empty ones by 0.58 eV.", "Band gap in r²SCAN+rVV10 itself, by our DFT code in the ground state: 1.25 eV, indirect, from a point near k = (0, 0.17, 0.24) to the zone-boundary point k = (0, 0, 0.5)."]}, "run_times": {"this_calculation": ["GPAW, GLLB-SC ground state and band-edge search (36 atoms, 10 k-points): 2.7 h on 16 vCPUs (AMD EPYC)."]}}